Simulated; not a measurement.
{"formula": "CoZn6", "space_group": "Fm-3m", "property": "relaxed structure and formation energy", "method": {"name": "r²SCAN", "program": "dft", "known_error": "On magnetic metals in our tests, it missed measured formation enthalpies by 0.08 eV per atom and volumes by 2% on average. Its competing phases and elements may have used any of our builds. Put on one zero, their energies agreed within 0.13 meV per atom in nine of ten, but about one magnetic run in fifty ended in another state."}, "notes": ["A learned potential took the relaxation's first steps, and DFT finished it. No distortion of lower symmetry was looked for, except any that an order of spins or orbitals brings, so the crystal may be unstable against one.", "The hull is built from a list of measured and predicted phases of these elements, in the same method. Most of those were relaxed by a learned potential and then loosely by DFT, which in a few left the potential's cell as it was.", "In our tests the cohesive energies of 22 transition metals missed by 0.4 eV per atom on average, and a compound carries its elements' errors in proportion.", "The states at the Fermi level are averaged over about 0.1 eV.", "The formation energy is relative to ferromagnetic fcc Co (lower in r²SCAN than its usual form) and hcp Zn.", "r²SCAN puts the magnetic metals Cr, Fe and Co too low in energy beside many of their compounds, so one that has been made can seem unstable, most of all where that element is among its competing phases. In our tests, the formation energies of CoSb, Co₂P, Zr₂Co, HfCo₂, FeGe, FeSi and Cr₃Si lay about 0.1 to 0.2 eV per atom above measured ones, but those of Pt's alloys with Cr or Fe (CrPt₃, FePt, FePt₃ and Fe₃Pt) lay about as far below.", "r²SCAN can give a metal moments that are too large, or that the real one lacks, and can choose the wrong order."], "structure": {"cell": {"a": 7.349}, "sites": [["Co", "4a", 0, 0, 0], ["Zn", "24d", 0, 0.25, 0.25]], "relaxed_in": "r²SCAN", "before_relaxation": {"source": "a calculated one from the Open Quantum Materials Database", "space_group": "Fm-3m", "cell": {"a": 7.409}, "sites": [["Co", "4a", 0, 0, 0], ["Zn", "24d", 0, 0.25, 0.25]]}}, "values": {"formation_energy_eV_per_atom": -0.006, "energy_above_hull_meV_per_atom": 58, "cohesive_energy_eV_per_atom": 1.94, "band_gap_eV": 0.0, "states_at_fermi_level_per_eV_per_atom": 0.38, "unenhanced_sommerfeld_coefficient_mJ_per_K2_per_mol_of_atoms": 0.89, "density_g_per_cm3": 7.55, "volume_Å3_per_atom": 14.17, "magnetic_order": "ferromagnetic", "kind_of_order_is_decided_in_this_method": true, "net_moment_μB_per_formula_unit": 1.1, "dimensions_of_bonding": 3, "is_polar": false, "nearest_neighbours_Å": {"Co–Zn": 2.6, "Zn–Zn": 2.6}, "neighbours": {"Co": "12 Zn at 2.60 Å [cuboctahedron]", "Zn": "8 Zn at 2.60 Å and 2 Co at 2.60 Å"}, "lowest_mixture_of_other_formulas": [{"formula": "Co2Zn11", "space_group": "I-43m", "share_of_atoms": 0.704, "formation_energy_eV_per_atom": -0.065, "structure_is_from": "the Materials Project"}, {"formula": "Co7Zn53", "space_group": "P2", "share_of_atoms": 0.296, "formation_energy_eV_per_atom": -0.059, "structure_is_from": "the Materials Project"}], "energy_above_that_mixture_meV_per_atom": 58}, "notes_on_the_results": {"notes": ["Another structure of this formula, one from Alexandria in space group Cmmm, lies 5 meV per atom below the crystal, which counts as a tie, and has nearly the same volume."]}, "run_times": {"relaxation_and_ground_state": ["The learned potential PET-OMat, first guess at the structure, which DFT may not use (7 atoms): 12 s on 4 vCPUs (AMD EPYC).", "r²SCAN single point, 6 runs: from 7 s (7 atoms, 432 k-points, light settings) to 36 s (14 atoms, 216 k-points, spin-polarised, light settings) on 4 vCPUs (Intel Xeon), summing to 98 s.", "r²SCAN single point, 5 runs (spin-polarised): from 9 s (14 atoms, 256 k-points, light settings) to 43 s (28 atoms, 128 k-points, light settings) on 16 vCPUs, summing to 2.0 min.", "r²SCAN relaxation (7 atoms, 7×7×7 k-mesh, spin-polarised, 5 steps): 10 s on 4 vCPUs (AMD EPYC).", "r²SCAN relaxation (14 atoms, 196 k-points, spin-polarised, 5 steps): 11 s on 16 vCPUs (Intel Xeon).", "r²SCAN relaxation (14 atoms, 196 k-points, spin-polarised, 4 steps): 2.6 min on 16 vCPUs (Intel Xeon).", "r²SCAN single point, 2 runs (14 atoms, 500 k-points, spin-polarised): 56 s to 1.7 min each on 16 vCPUs.", "r²SCAN single point with band energies (7 atoms, 1,024 k-points, bands at 96 k-points, spin-polarised): 35 s on 4 vCPUs (Intel Xeon).", "Together these used 2.1 vCPU-hours."]}}